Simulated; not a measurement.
{"film": "amorphous In–Ga–Zn oxide (In:Ga:Zn = 1:1:2)", "defect": "an oxygen vacancy", "series": "Oxygen vacancies in amorphous In–Ga–Zn oxide (In:Ga:Zn = 1:1:2), from site to site", "method": "Plane-wave PAW DFT in our DFT code, at the one k-point (¼, ¼, ¼) and at the film's own fixed lattice. r²SCAN found the structures, with the middle of a smooth cutoff at 330 eV in the searches and then at 540 eV. HSE06, DD-PBE0 and HISS are single points at those structures, at 510 eV. DD-PBE0 has 1/ε∞ = 0.28 of exact exchange, by the film's calculated ε∞, and HISS is a double range-separated hybrid. An even number of electrons was relaxed without spin, and then tested for a lower magnetic state in r²SCAN, but in the hybrids only at saddles with a narrow gap. \"HSE06, relaxed\" is no single point, but has each structure converged again in HSE06. At each charge DFT relaxed starting structures about the site, and for a full shell that stayed there a learned potential proposed more. The lowest form at the site was taken, which needn't be the lowest in the cell. Where hops were searched, it then settled, step by step, into any lower minimum that it reaches with its electrons kept, either over less than 0.2 eV or, if that minimum is no hop away, by a way no higher than its lowest hop. Values are for the settled form unless they say otherwise. A vacancy lies at that O site of the perfect film which is left over when all O are matched to those by the least movement, so it can move while trapped electrons stay on some of the same metals. An ionised one often settles at another site, and its main level then includes that move. Annealing, which wasn't done, would let an ionised one find lower sites and the glass close up further about it, and so raise its levels. A formation energy has the Fermi level at the conduction edge, counts O from ½O₂ and H from ½H₂ at rest, and has Kumagai and Oba's correction for a charge's images. A level (q/q′) is the Fermi level at which those charges tie. Levels are counted from the same method's conduction edge in the perfect cell, with its atoms at rest, so a negative one is in the gap and a positive one in the band. That edge is at Γ, from a 2×2×2 mesh. Electrons that spread over more than a quarter of the atoms are the band's, and give no value. Atoms' shares and charges, lengths and harmonic wavenumbers are r²SCAN's. A free energy adds the ideal gas and three modes for each atom that comes or goes, and no other change in the film's vibrations or edges. To see whether the glass itself had relaxed, each full shell's form was undone, with any missing O put back in the best of up to 25 holes. A form one hop away wasn't, and may include such a gain. It's the end of one of the lowest few hops, and others may end lower. In, Ga and Zn count as bonded to O within 2.65, 2.35 and 2.5 Å, and to H within 2.45, 2.2 and 2.25. A bond to O is broken or made if it passes that by 0.15 Å on both sides. Coordinates are in Å from the O, the vacant site, the H or the middle of two H.", "film's_making": "The film is modelled by 8 cubic, periodic and stoichiometric cells of 162 atoms, with no surface and no hydrogen of their own. A learned potential cooled each from a melt, at 30 K/ps from 1,900 to 700 K, at no pressure. Most compositions were cooled more slowly, but those like this one then tend to crystallise. r²SCAN relaxed the cells to zero pressure, though a cube keeps a shear stress of about 1 GPa, and aged them: it put a vacancy (neutral, and +2) or a proton at each O, or a hydride beside each metal atom, relaxed, undid that and relaxed again, and kept any form that was over 0.04 eV lower with no O–O or metal–metal bond. A wider search can still find lower ones. A sputtered or ALD film isn't made so, and its structure may differ.", "known_errors": "At 34 sites r²SCAN's search was repeated with twice the effort and another seed. Of their 60 forms, 49 kept their energy within 0.05 eV. Seven came out lower, by up to 0.4 eV (about 30% of r²SCAN's gap), and four higher, by up to 0.75. Forms in five compositions were relaxed again in cells eight times as large, in r²SCAN at the lower cutoff and with no new search. Some bare vacancies then gave their electrons to the band, and fell by 0.4 to 1.5 eV (30% of r²SCAN's gap or more), so the small cell can hold forms that a film wouldn't. They were all three neutral ones whose filled level lay within 0.3 eV of the conduction edge, three of 13 from there to 0.7, and seven of nine at +1 within 0.6, but none of 13 deeper forms. With electrons kept at the defect, 39 levels moved by 0.05 eV (root mean square; 4% of that gap), and 81 formation energies by 0.06, but 20 others, in which more than five atoms move over 0.5 Å, by 0.18 (15%). At the same structures, 16 r²SCAN levels differed in VASP by 0.04 eV, and 40 formation energies by 0.07 (root mean squares; 3 and 5% of the gap). From each method's conduction edge, 29 levels lay on average 0.57 eV higher in r²SCAN than in the RPA with G₀W₀'s edge, and 0.40 higher in HSE06 (19 and 14% of G₀W₀'s gap). DD-PBE0's and HISS's differed from the RPA's by 2 and 5% of it (root mean squares), though their gaps are 17% wider. Where the ionised vacancy barely stays at its site, how far it settles depends on the search. ", "lab_check": "We found no measured thermodynamic level or formation energy of this defect in an amorphous film, so those and their trends with composition are unchecked. In crystalline ZnO, each method makes the vacancy deep, with no stable +1 charge, as is observed. Its filled level's depth there was 32% (1.0 eV) less than its absorption peak's energy in HSE06, which misses our bar of 0.8 eV, and 9 to 11% less in DD-PBE0 and HISS. With no bar set, 53 neutral vacancies' filled levels in amorphous InGaZnO₄ were compared with the mean optical depths of states in two sorts of transistor, which were put down to vacancies only by comparison with DFT. On average HSE06's were 17 and 31% too shallow, DD-PBE0's 36 and 13% too deep, and HISS's within 15%. HSE06's gap of amorphous InGaZnO₄ is 21% under measured ones, and DD-PBE0's and HISS's are 8 to 9% over.", "cell": {"atoms": "In18 Ga18 Zn36 O90", "side_Å": 12.91, "film's_density_g/cm³": 5.67}, "site": "cell 7, site 139 (GaZn3), an O that was chosen at random, apart from its cell's others", "that_O_in_the_perfect_film": {"its_metals_(and_how_many_O_each_has)": "Ga at 1.83 Å (4 O), Zn at 1.95 Å (4 O), Zn at 1.97 Å (4 O), Zn at 2.05 Å (4 O)", "Bader_charge_e": -1.31, "electron's_potential_energy_over_the_mean_at_O_eV": -0.23, "atoms_within_3.5_Å_xyz": "O 0.00 0.00 0.00; Ga -0.45 -1.42 1.06; Zn 1.76 0.02 -0.85; Zn -1.51 0.51 -1.16; Zn -0.16 1.52 1.36; O -1.25 2.33 -0.20; O 0.94 -1.64 2.21; O -2.19 -1.14 1.63; O -0.33 -2.96 0.03; O 1.60 1.76 -1.90; O -2.71 -1.05 -1.19; O 1.21 2.75 0.89; O 1.84 -1.66 -1.93; O 3.19 0.07 0.43; O -0.63 0.71 3.09; Zn 0.49 3.24 -0.83; Zn 0.34 -2.96 -1.80"}, "cell's_gap_eV": {"r²SCAN": 1.4, "HSE06": 2.58, "DD-PBE0": 3.57, "HISS": 3.47, "HSE06, relaxed": 2.64}, "calculated_static_permittivity_in_the_correction": 11.5, "charges": [{"charge": "+2", "starting_structures": "29, of which 4 went to another place or bonding", "film's_change": {"furthest_move": "Ga by 0.88 Å", "move_over_0.5_Å": "1 Ga", "bonds_broken": "1 In–O and 1 Zn–O", "bonds_made": "1 Ga–O"}, "atoms_within_3.5_Å_xyz": "Zn -1.81 0.51 -1.22; Zn -0.20 1.58 1.62; O -1.20 1.94 -0.06; Zn 2.05 -0.01 -1.03; Ga -0.79 -1.99 1.65; O 0.91 -1.51 2.11; O -2.29 -0.98 1.55; O -0.40 -2.91 0.05; O 1.63 1.69 -1.88; O 1.18 2.65 0.95; O 1.82 -1.65 -1.94; Zn 0.45 3.06 -0.80; O 3.18 0.07 0.47; O -2.73 -1.14 -1.27; O -0.68 0.70 3.20; Zn 0.30 -2.92 -1.75; O -1.42 1.18 -2.93", "formation_energy_eV": {"r²SCAN": 4.28, "HSE06": 4.55, "DD-PBE0": 5.45, "HISS": 5.63, "HSE06, relaxed": 4.59}, "of_which_the_images'_correction_in_r²SCAN_eV": 0.51, "a_lower_form_one_hop_away": {"hop": "the vacancy moves", "barrier_in_r²SCAN_eV": 0.29, "formation_energy_eV": {"r²SCAN": 3.32, "HSE06": 3.54, "DD-PBE0": 4.43, "HISS": 4.54, "HSE06, relaxed": 3.58}}}, {"charge": "+1", "starting_structures": "4, of which 2 gave electrons to the conduction band", "trapped_electrons": {"of_the_highest_filled_level": "Ga with 3 O has 23% (and gains 0.53 e), Zn with 3 O has 10% (and gains 0.14 e), Zn with 3 O has 9% (and gains 0.13 e)", "closest_of_those_metals": "Ga–Zn at 2.88 Å, against 3.13 in the perfect film"}, "film's_change": {"furthest_move": "O by 0.32 Å", "bonds_broken": "1 Zn–O"}, "trapped_electrons'_Kohn–Sham_level_eV": {"r²SCAN": -1.14, "HSE06": -1.85, "DD-PBE0": -2.77, "HISS": -2.49, "HSE06, relaxed": -1.73}, "formation_energy_eV": {"r²SCAN": 4.68, "HSE06": 4.83, "DD-PBE0": 5.33, "HISS": 5.63, "HSE06, relaxed": 4.84}, "of_which_the_images'_correction_in_r²SCAN_eV": 0.14}, {"charge": "0", "starting_structures": "35, of which 4 gave electrons to the conduction band", "trapped_electrons": {"of_the_highest_filled_level": "Ga with 3 O has 14% (and gains 0.72 e), Zn with 3 O has 11% (and gains 0.27 e), Zn with 3 O has 11% (and gains 0.27 e)", "closest_of_those_metals": "Ga–Zn at 2.57 Å, against 3.13 in the perfect film"}, "film's_change": {"furthest_move": "Ga by 0.41 Å"}, "atoms_within_3.5_Å_xyz": "Ga -0.34 -1.15 0.77; Zn 1.54 -0.03 -0.77; Zn -1.27 0.30 -1.12; Zn -0.22 1.65 1.53; O -1.21 2.13 -0.14; O 0.91 -1.51 2.09; O -2.09 -1.03 1.56; O -0.32 -2.89 0.01; O 1.59 1.71 -1.86; O -2.68 -1.08 -1.20; O 1.83 -1.66 -1.93; O 1.18 2.75 0.94; O 3.12 0.08 0.38; O -0.64 0.74 3.15; Zn 0.47 3.17 -0.83; O -1.43 1.09 -2.85", "trapped_electrons'_Kohn–Sham_level_eV": {"r²SCAN": -1.11, "HSE06": -1.85, "DD-PBE0": -2.75, "HISS": -2.44, "HSE06, relaxed": -1.81}, "formation_energy_eV": {"r²SCAN": 3.86, "HSE06": 3.74, "DD-PBE0": 3.83, "HISS": 4.24, "HSE06, relaxed": 3.73}}], "level_(+2/0)_from_the_conduction_edge_eV": {"r²SCAN": -0.21, "HSE06": -0.4, "DD-PBE0": -0.81, "HISS": -0.7, "HSE06, relaxed": -0.43}, "that_level_with_the_lower_forms_one_hop_away_eV": {"r²SCAN": 0.27, "HSE06": 0.1, "DD-PBE0": -0.3, "HISS": -0.15, "HSE06, relaxed": 0.08}, "stable_charge_at_the_conduction_edge,_before_any_hop": {"r²SCAN": "0", "HSE06": "0", "DD-PBE0": "0", "HISS": "0", "HSE06, relaxed": "0"}, "those_methods_agree_on_it": true, "levels_with_every_charge_at_the_chosen_site_eV": {"(+2/+1)": {"r²SCAN": 0.4, "HSE06": 0.27, "DD-PBE0": -0.12, "HISS": 0.0, "HSE06, relaxed": 0.25}, "(+1/0)": {"r²SCAN": -0.82, "HSE06": -1.08, "DD-PBE0": -1.5, "HISS": -1.4, "HSE06, relaxed": -1.11}}, "correlation_energy_U_there,_the_second_electron's_level_less_the_first's_eV": {"r²SCAN": -1.21, "HSE06": -1.36, "DD-PBE0": -1.37, "HISS": -1.4, "HSE06, relaxed": -1.36}, "notes": ["In r²SCAN, HSE06 and relaxed HSE06, the other charge is the stable one after that hop."], "note_on_the_runs": "A run of rough relaxations has up to four, with the time of all and the steps of the longest.", "run_times": ["rough r²SCAN relaxations of a search, in our DFT code, 23 runs (161 to 162 atoms): 50 to 502 s each on 8 vCPUs (AMD EPYC, Intel Xeon).", "relaxations with a learned potential, and not DFT, 2 runs (161 atoms): 3 to 5 s each on one shared H100.", "r²SCAN relaxation and single point, in our DFT code, 3 runs (161 atoms): 148 to 329 s each on 8 vCPUs (AMD EPYC).", "single points in HSE06, DD-PBE0, HISS, with the search for lower states, in our DFT code, 4 runs (161 to 162 atoms): 43 to 128 s each on one H200.", "HSE06 relaxation and single point, in our DFT code, 4 runs (161 to 162 atoms): 20 to 63 s each on one H200.", "rough r²SCAN relaxations of a search, in our DFT code (161 atoms): 450 s on 4 vCPUs (Intel Xeon).", "the molecule O₂ in each method, in our DFT code (2 atoms): 54 s on one H200.", "r²SCAN force constants by finite differences, in our DFT code (162 atoms): 238 s on 8 vCPUs (AMD EPYC).", "r²SCAN relaxation and single point, in our DFT code (162 atoms): 19 s on one H200.", "single points in r²SCAN, HSE06, DD-PBE0, HISS, with the search for lower states, in our DFT code (162 atoms): 115 s on one H200.", "single points in HSE06, with the search for lower states, in our DFT code (162 atoms): 37 s on one H200."]}